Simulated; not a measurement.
{"series": "C54 TiSi2(001) | about 7.5 N atoms per nm² | another conductor", "what_changes": "that conductor, and with it the match of the lattices", "about": "These values are gathered from the members' own records, and the series may have further members that aren't given here. A pair of members is compared in the methods that have both. The methods disagree on it if two put it in opposite orders, each by more than any stated margin, and it's otherwise too close to tell if one is within that margin. Signs are counted likewise. A percentage is null where the mean size is within the margin. Agreement between methods doesn't show that they're right.", "quantities": [{"quantity": "the specific resistance at 300 K, in fΩ m²", "methods_and_checks": ["Landauer transmission at zero bias between perfect leads, by plane-wave DFT, with every method on one structure. The value is 1/G − (1/G₁ + 1/G₂)/2, where G₁ and G₂ are the ballistic conductances of the two leads alone. A join with foreign atoms is in the lowest form that was found with the conductors' faces free to rearrange, and not as a process would leave it. Leads of one conductor are aligned or twinned, so their clean join has no ordinary grain boundary and little or no resistance, whereas two conductors' has its own. Its values can differ twofold between nearly tied forms, or between repeats. This method missed its lab check. On sharp joins of 27 pairs of elemental metals, the main method differed from the resistances measured in cold, mostly sputtered multilayers by a factor of 1.8 on average, with 16 too high, and several off by over threefold. A magnet counted by a quarter of the sum of its two spins' resistances. Without the 4 pairs that mix most in those samples the mean factor was 1.6. Where two pairs' measurements differ by over 75%, it ordered them rightly 83% of the time. Through a layer of h-BN it was many orders of magnitude under the one measurement, whose transferred sheet may not have been in clean contact. We found no usable measurement for a conducting liner, a residue or a compound's join."], "members": [{"member": "C54 TiSi2(001)", "note": "It has 6.8 per nm². From the bottom up, the repeat's layers of atoms around the N are 6 Si + 3 Ti / 6 Si + 3 Ti + 2 N (over 0.9 Å) / 6 Si + 3 Ti + 2 N (over 0.9 Å) / 6 Si + 3 Ti, with 2.3, 2.5 and 2.3 Å between their mean heights. The plane there that the fewest bonds between the leads' atoms cross has 14% as many as in the lower crystal, counting a bond as fading from 2.62 to 2.93 Å. Other forms, in r²SCAN: 3.74 (0.01 J/m² higher) and 2.51 (0.01 J/m² higher).", "r²SCAN": 3.06, "PBEsol": 3.0, "LAK": 3.02}, {"member": "Mo(110)", "note": "It has 7.7 per nm². 4:11 cells of TiSi2:Mo, with their closest rows 13° apart and strains of up to 2.0%. From the bottom up, the repeat's layers of atoms around the N are 8 Si + 4 Ti / 8 Si + 4 Ti / 9 Mo + 4 N / 2 N / 11 Mo / 11 Mo, with 2.2, 2.1, 1.0, 1.4 and 2.2 Å between their mean heights. The plane there that the fewest bonds between the leads' atoms cross has 65% as many as in the lower crystal, counting a bond as fading from 2.8 to 3.12 Å. Other forms, in r²SCAN: 1.91 (0.04 J/m² higher) and 2.05 (0.04 J/m² higher).", "r²SCAN": 1.96, "PBEsol": 1.93, "LAK": 1.98}], "agreement": {"margin": 0.02, "all methods": {"on_each_member's_sign": {"agree": 2, "disagree": 0}, "on_each_pair's_order": {"agree": 1, "disagree": 0}}, "PBEsol against r²SCAN": {"on_each_member's_sign": {"agree": 2, "disagree": 0}, "on_each_pair's_order": {"agree": 1, "disagree": 0}, "mean_difference": -0.045, "mean_absolute_difference_as_percent_of_the_mean_size": 1.8, "mean_absolute_difference_in_changes_between_members_as_percent_of_their_mean_size": 2.7}, "LAK against r²SCAN": {"on_each_member's_sign": {"agree": 2, "disagree": 0}, "on_each_pair's_order": {"agree": 1, "disagree": 0}, "mean_difference": -0.01, "mean_absolute_difference_as_percent_of_the_mean_size": 1.2, "mean_absolute_difference_in_changes_between_members_as_percent_of_their_mean_size": 5.5}}}, {"quantity": "the least work of separation that was found, with the foreign atoms free to take either face, in J/m²", "methods_and_checks": ["Plane-wave DFT, at 0 K, with the other methods as single points. A join with foreign atoms is in the lowest form that was found with the conductors' faces free to rearrange, and not as a process would leave it. Leads of one conductor are aligned or twinned, so their clean join has no ordinary grain boundary and little or no resistance, whereas two conductors' has its own. Its values can differ twofold between nearly tied forms, or between repeats. The work of separation is the least that was found for a cut at the join, with the foreign atoms free to take any place on either face, so a fast crack may need more. The leads' atoms only relax after each such move, though that can rebuild a face. None comes from or goes to the bulk on parting, so the faces keep any vacancies of the join. Works of adhesion missed our lab check, on 12 similar pairs, nearly all with Cu. Clean cells at 0 K differed from the measurements, most of which were made hot, by 99% of their size on average (10 too high)."], "members": [{"member": "C54 TiSi2(001)", "note": "It has 6.8 per nm². From the bottom up, the repeat's layers of atoms around the N are 6 Si + 3 Ti / 6 Si + 3 Ti + 2 N (over 0.9 Å) / 6 Si + 3 Ti + 2 N (over 0.9 Å) / 6 Si + 3 Ti, with 2.3, 2.5 and 2.3 Å between their mean heights. The plane there that the fewest bonds between the leads' atoms cross has 14% as many as in the lower crystal, counting a bond as fading from 2.62 to 2.93 Å.", "r²SCAN": 2.22, "PBEsol": 2.42, "RPBE": 1.7}, {"member": "Mo(110)", "note": "It has 7.7 per nm². 4:11 cells of TiSi2:Mo, with their closest rows 13° apart and strains of up to 2.0%. From the bottom up, the repeat's layers of atoms around the N are 8 Si + 4 Ti / 8 Si + 4 Ti / 9 Mo + 4 N / 2 N / 11 Mo / 11 Mo, with 2.2, 2.1, 1.0, 1.4 and 2.2 Å between their mean heights. The plane there that the fewest bonds between the leads' atoms cross has 65% as many as in the lower crystal, counting a bond as fading from 2.8 to 3.12 Å. On parting, 2 Mo + 1 Si of the leads moved by over 1 Å (up to 3.7), and the work includes whatever that rebuilding gains.", "r²SCAN": 2.8, "PBEsol": 3.25, "RPBE": 2.22}], "agreement": {"margin": 0.05, "all methods": {"on_each_member's_sign": {"agree": 2, "disagree": 0}, "on_each_pair's_order": {"agree": 1, "disagree": 0}}, "PBEsol against r²SCAN": {"on_each_member's_sign": {"agree": 2, "disagree": 0}, "on_each_pair's_order": {"agree": 1, "disagree": 0}, "mean_difference": 0.325, "mean_absolute_difference_as_percent_of_the_mean_size": 12.9, "mean_absolute_difference_in_changes_between_members_as_percent_of_their_mean_size": 43.1}, "RPBE against r²SCAN": {"on_each_member's_sign": {"agree": 2, "disagree": 0}, "on_each_pair's_order": {"agree": 1, "disagree": 0}, "mean_difference": -0.55, "mean_absolute_difference_as_percent_of_the_mean_size": 21.9, "mean_absolute_difference_in_changes_between_members_as_percent_of_their_mean_size": 10.3}}}]}